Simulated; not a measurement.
{"formula": "Mn2Pd8Al", "space_group": "C2/m", "property": "magnetocrystalline anisotropy and orbital moments", "method": {"name": "r²SCAN with spin–orbit coupling, in the projected form, by second variation, summed by tetrahedra", "program": "dft", "known_error": "On 20 ferromagnetic metals in our tests, given their measured structures and orders, it had the measured easy direction for 16 and the anisotropy constant within a factor of two for 10, but another order can reverse its sign. r²SCAN has no unique form for spins that can tilt. On 60 random magnets with small cells, in the DFT code but with smearing, older PAW data and coarser k-meshes, the spin–orbit part in its multicollinear form, which we trust less, differed from the projected form's by a median of 21%, and had the other sign for 6. In the projected form, second variation came within 10% of self-consistent runs for 56 of the 58 of those that had both."}, "notes": ["In the calculated order, spins are opposed in all of the Mn–Mn pairs at 2.89 Å and in none at 4.00 Å. The real crystal's pattern can be another.", "The anisotropy is for 0 K, and includes the dipolar energy. We haven't tested the orbital moments against measurements.", "An element's sites are numbered as they come in the structure.", "The remaining notes are on the crystal's structure and ground state.", "r²SCAN can give a metal moments that are too large, or that the real one lacks, and can choose the wrong order."], "caution": "Some of these results are doubtful; see the notes after them.", "values": {"anisotropy_constant_MJ_per_m3": 0.054, "anisotropy_energy_meV_per_magnetic_atom": 0.027, "easy_axis": "b", "hard_axis": "[1 0 −0.30]", "direction_is_clear_of_the_k_point_error": false, "orbital_moments_μB": {"spins along b": {"Mn": 0.017, "Pd1": 0.002, "Pd4": -0.004}, "spins along [0.17 0 1]": {"Mn": 0.015, "Pd1": 0.002, "Pd4": 0.003}}}, "structure": {"cell": {"a": 13.855, "b": 3.997, "c": 6.066, "beta": 105}, "sites": [["Mn", "4i", 0.2767, 0, 0.3537], ["Pd", "4i", 0.0948, 0, 0.4537], ["Pd", "4i", 0.1774, 0, 0.9161], ["Pd", "4i", 0.3571, 0, 0.8078], ["Pd", "4i", 0.4584, 0, 0.2656], ["Al", "2a", 0, 0, 0]], "relaxed_in": "r²SCAN", "starting_structure": "a calculated one from the Alexandria database"}, "ground_state": {"method": "r²SCAN", "program": "dft", "energy_above_hull_meV_per_atom": 27, "magnetic_order": "antiferromagnetic"}, "notes_on_the_results": {"notes": ["Spin–orbit coupling is added to the collinear state by second variation. In r²SCAN the spin moments within atomic spheres are Mn ±4.13 μB.", "The easiest direction comes out as b. Spins along [0.17 0 1] cost 0.0271 meV per magnetic atom more, and along [1 0 −0.30], the hardest, 0.0919. The barrier between the first two is K = 0.054 MJ/m³, to within about 0.037 from the k-points and how they are summed. K is too near its error, so which direction is easier isn't settled.", "In meV per magnetic atom, the energy along [0.17 0 1] less that along b is made of +0.0085 from spin–orbit coupling in second variation with smearing, −0.0018 from removing the smearing and +0.0205 from the dipolar fields between the atoms (without a sample's shape). Half the change in each element's spin–orbit energy is Mn +0.1158, Pd −0.0956, Al −0.0006. That splits what two elements cause together equally between them, and would add up to the first part if second order were exact.", "Orbital moments are means over a site's atoms, projected on orthogonalised (Löwdin) atomic orbitals, in second variation, and positive where parallel to the atom's spin.", "The elements' parts nearly cancel, so second variation may be far off a self-consistent result.", "The dipolar part is summed over the spin density of the run without spin–orbit coupling. It leaves out each atom's field on itself, taking an atom to be all the points that lie nearest to it. With touching spheres as the atoms, it would be +0.0209 meV per magnetic atom, in place of +0.0205.", "In its projected form, r²SCAN sees the spin density only along the direction that is being tested, so a tilt of the spins away from that direction has no exchange field.", "The finest k-mesh has 7,290 points. The directions' energies are summed on it by tetrahedra, which have no smearing but converge more slowly with the k-mesh. The density, the spin and orbital moments and the elements' shares have a Gaussian smearing of 0.1 eV. The PAW data and the cutoff, of 528 eV, are the defaults of the DFT code."]}, "run_times": {"this_property": ["r²SCAN single point (11 atoms, 270 k-points, spin-polarised): 46 s on 8 vCPUs (Intel Xeon).", "NumPy and SciPy, dipolar sum over the spin density: 6 s on 8 vCPUs (Intel Xeon).", "r²SCAN single point with force-theorem magnetic anisotropy, continued from the converged state, 2 runs (11 atoms, 270 k-points, spin-polarised): 11 min (2,160-point k-mesh for the non-self-consistent bands) and 19 min (7,290-point k-mesh for the non-self-consistent bands) on 8 vCPUs (Intel Xeon).", "Together these used 4.1 vCPU-hours."]}}